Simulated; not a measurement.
{"formula": "Li2NdErSe4", "space_group": "P2/m", "property": "relaxed structure and formation energy", "method": {"name": "r²SCAN", "program": "our DFT code", "known_error": "On compounds of trivalent lanthanides with 4f in the core in our tests, it missed measured volumes by 1.5% and five formation enthalpies by 0.1 eV per atom on average. Its competing phases and elements may have used any of our builds. Put on one zero, their energies agreed within 0.13 meV per atom in nine of ten, but about one magnetic run in fifty ended in another state."}, "notes": ["A learned potential took the relaxation's first steps, and DFT finished it. No distortion of lower symmetry was looked for, except any that an order of spins or orbitals brings, so the crystal may be unstable against one.", "The hull is built from a list of measured and predicted phases of these elements, in the same method. Most of those were relaxed by a learned potential and then loosely by DFT, which in a few left the potential's cell as it was.", "A label such as Li1 counts that element's sites, in the structure's order.", "The formation energy is relative to bcc Li, double hcp Nd, hcp Er (taken without spin, though weak 5d moments would lower that metal by about 20 meV per atom in r²SCAN with 4f frozen) and trigonal Se.", "Our list of phases has no other structure of this formula, so none was compared.", "Nd and Er are calculated as trivalent, with their 4f electrons held in the core, so those moments and levels are left out. Their PAW files are pslibrary's, regenerated with an added f projector that was set by agreement with VASP.", "Holding 4f in the core leaves false steps in formation energy from one lanthanide to the next. The energy above the hull mostly cancels these steps. A frozen 4f shell overstates the lanthanides' contraction. In our r²SCAN tests against measured cells, insulators' volumes were typically 2% too large with Pr or Nd and 1 to 2% too small with Dy to Tm, against 0.5% too large with Y, La or Lu.", "The gap in r²SCAN is typically 20 to 30% too narrow, by our tests."], "structure": {"cell": {"a": 6.928, "b": 4.109, "c": 7.126, "beta": 110.04}, "sites": [["Li", "1a", 0, 0, 0], ["Li", "1f", 0, 0.5, 0.5], ["Nd", "1e", 0.5, 0.5, 0], ["Er", "1g", 0.5, 0, 0.5], ["Se", "2m", 0.244, 0, 0.7379], ["Se", "2n", 0.2489, 0.5, 0.2591]], "relaxed_in": "r²SCAN", "before_relaxation": {"source": "a calculated one from the Alexandria database", "space_group": "P2/m", "cell": {"a": 6.932, "b": 4.123, "c": 7.145, "beta": 110.05}, "sites": [["Li", "1a", 0, 0, 0], ["Li", "1f", 0, 0.5, 0.5], ["Nd", "1e", 0.5, 0.5, 0], ["Er", "1g", 0.5, 0, 0.5], ["Se", "2m", 0.2423, 0, 0.7382], ["Se", "2n", 0.2468, 0.5, 0.258]]}}, "values": {"formation_energy_eV_per_atom": -1.933, "energy_above_hull_meV_per_atom": 7, "band_gap_eV": 1.84, "gap_is_direct": true, "least_direct_gap_eV": 1.84, "density_g_per_cm3": 5.59, "volume_Å3_per_atom": 23.82, "magnetic_order_without_4f_moments": "none", "dimensions_of_bonding": 3, "is_polar": false, "nearest_neighbours_Å": {"Li–Se": 2.82, "Er–Se": 2.84, "Nd–Se": 2.93}, "neighbours": {"Li1": "6 Se (4 at 2.90 and 2 at 2.92 Å) [LiSe₆ octahedron, angles 87 to 93°]", "Li2": "6 Se (2 at 2.82 and 4 at 2.83 Å) [LiSe₆ octahedron, angles 87 to 93°]", "Nd": "6 Se (4 at 2.93 and 2 at 2.94 Å) [NdSe₆ octahedron]", "Er": "6 Se (2 at 2.84 and 4 at 2.85 Å) [ErSe₆ octahedron]", "Se1": "3 Li (2 at 2.83 and 1 at 2.92 Å), 1 Er at 2.84 Å and 2 Nd at 2.93 Å", "Se2": "3 Li (1 at 2.82 and 2 at 2.90 Å), 2 Er at 2.85 Å and 1 Nd at 2.94 Å"}, "lowest_mixture_of_other_formulas": [{"formula": "LiErSe2", "space_group": "R-3m", "share_of_atoms": 0.5, "formation_energy_eV_per_atom": -1.961, "structure_is_from": "the Materials Project"}, {"formula": "Nd2Se3", "space_group": "Pnma", "share_of_atoms": 0.312, "formation_energy_eV_per_atom": -2.213, "structure_is_by_analogy": true}, {"formula": "Li2Se", "space_group": "Fm-3m", "share_of_atoms": 0.188, "formation_energy_eV_per_atom": -1.429, "structure_is_from": "the Materials Project"}], "energy_above_that_mixture_meV_per_atom": 7}, "notes_on_the_results": {"notes": ["Through its 6 Se, Li1 shares edges with 6 Li, 4 Nd and 2 Er, and corners with 6 Er. Through its 6 Se, Li2 shares edges with 6 Li, 2 Nd and 4 Er, and corners with 6 Nd. Through its 6 Se, Nd shares edges with 6 Li, 2 Nd and 4 Er, and corners with 6 Li. Through its 6 Se, Er shares edges with 6 Li, 4 Nd and 2 Er, and corners with 6 Li.", "No moments survive from a start with parallel spins.", "The band gap is direct, at Γ. The conduction bands are as low at the zone-boundary point k = (0.5, 0.5, −0.5), to within 0.01 eV. Here k is in the reciprocal axes of the conventional cell."]}, "run_times": {"relaxation_and_ground_state": ["The learned potential PET-OMat, first guess at the structure, which DFT may not use (8 atoms): 10 s on 4 vCPUs (AMD EPYC).", "Our DFT code, r²SCAN single point, 2 runs (8 atoms): 20 s (224 k-points) and 23 s (54 k-points, spin-polarised) on 4 vCPUs (Intel Xeon).", "Our DFT code, r²SCAN relaxation (8 atoms, 54 k-points, 6 steps): 21 s on 4 vCPUs (Intel Xeon).", "Our DFT code, r²SCAN single point with band energies, 3 runs (8 atoms, 54 k-points): from 15 s (bands at 10 k-points) to 27 s (bands at 114 k-points) on 4 vCPUs (Intel Xeon), summing to 57 s.", "Together these used 8.7 vCPU-minutes."]}}